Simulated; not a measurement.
{"formula": "Nb9VO25", "space_group": "I-4", "property": "refractive index and optical absorption", "method": {"name": "r²SCAN by independent particles, moved to HSE06's gap, without excitons, local fields, phonons or spin–orbit coupling", "program": "dft", "known_error": "In our tests on 54 crystals with direct gaps over 1.2 eV, it missed the refractive index measured below the gap by 3% on average, while Abbe numbers were about a quarter too high, and absorption near the edge was often only half the measured."}, "notes": ["The onsets share the error of HSE06's gap. In our tests on 25 oxides of early transition metals to which it gave 2 to 4 eV, HSE06 missed the measured gap, mostly an edge of absorption, by 0.4 eV on average, and was usually too wide.", "The remaining notes are on the crystal's structure and ground state.", "In our tests on thirteen oxides of pentavalent V, the gap in r²SCAN was from 13% narrower than the measured one to 30% wider, and more often wider."], "values": {"refractive_index_at_long_wavelengths": 2.22, "electronic_permittivity": 4.92, "refractive_index_at_589_nm": 2.31, "refractive_index_at_589_nm_by_polarisation": {"across c": 2.33, "along c": 2.27}, "birefringence_at_long_wavelengths": 0.052, "birefringence_at_589_nm": 0.057, "abbe_number": 19, "onset_of_direct_absorption_at_1_per_μm_eV": 4.11, "onset_above_band_gap_eV": 0.6, "onset_of_direct_absorption_at_10_per_μm_eV": 4.36, "direct_absorption_at_589_nm_per_μm": 0, "efficiency_of_an_ideal_solar_cell_0.5_μm_thick_by_direct_absorption_percent": 0.1}, "structure": {"cell": {"a": 15.79, "c": 3.818}, "sites": [["Nb", "2a", 0, 0, 0], ["Nb", "8g", 0.106, 0.2183, 0.0002], ["Nb", "8g", 0.1161, 0.6752, 0.992], ["V", "2c", 0, 0.5, 0.25], ["O", "2b", 0, 0, 0.5], ["O", "8g", 0.012, 0.7204, 0.9924], ["O", "8g", 0.0515, 0.116, 0.0013], ["O", "8g", 0.055, 0.4271, 0.4894], ["O", "8g", 0.112, 0.2513, 0.4979], ["O", "8g", 0.1473, 0.6584, 0.5012], ["O", "8g", 0.1764, 0.783, 0.0076]], "relaxed_in": "r²SCAN", "starting_structure": "a calculated one from the Materials Project"}, "ground_state": {"method": "r²SCAN", "program": "dft", "energy_above_hull_meV_per_atom": 0, "magnetic_order": "none"}, "notes_on_the_results": {"notes": ["Every transition is moved up by 0.97 eV, which makes the least direct gap 3.72 eV, as in HSE06. The band gap in HSE06 is 3.51 eV, and without phonons nothing is absorbed between the two.", "The transition across r²SCAN's least direct gap, at Γ, is forbidden or nearly so: its Kane energy 2|p|²/m is under 0.01 eV. The first transition at that point whose mean Kane energy is 1 eV or more lies 0.64 eV higher.", "Direct absorption that is under 1 per μm, but can still matter in a thick piece, begins at the least direct gap of 3.72 eV.", "Some polarisation reaches 1 per μm at 4.08 eV, and at 4.23 eV all of them do, a spread of 0.15 eV. By axis, it is first reached at 4.08 eV across c and 4.23 eV along c.", "Up to 11 eV, the mean ε₂, smoothed, has peaks of 7.6 at 5.2 eV, 8.0 at 6.2 eV and 4.7 at 9.9 eV."]}, "run_times": {"this_property": ["HSE06 single point with band energies (35 atoms, 24 k-points, bands at 3 k-points): 2.2 min on 16 vCPUs (Intel Xeon).", "r²SCAN single point with independent-particle optics, 2 runs (35 atoms, 40 k-points): 77 s (1 k-point for the optics, 105 empty bands) and 25 min (153 empty bands) on 4 vCPUs (AMD EPYC).", "Together these used 2.3 vCPU-hours."]}}